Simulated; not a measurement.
{"molecule": "PtHMe(cod)", "what": "How (1,5-cyclooctadiene)hydrido(methyl)platinum ionises, takes up an electron and breaks into ions, in the gas", "formula": "C9H16Pt", "ligands": {"Me": "methyl", "cod": "1,5-cyclooctadiene"}, "about": "Each species is calculated as one molecule in vacuum, in its lowest form found. Molecules are chosen to fill series, and some have never been made.", "method": {"program": "PySCF 2.15.1, with density fitting. Our own code converges most of its orbitals, by direct minimisation, moves the atoms, and does some of its sums in a faster order.", "structures": "Relaxed in ωB97X-D3(BJ) and def2-TZVP (def2-SVP on C and H past 12 atoms), with core potentials beyond Kr, and with diffuse s and p functions for an anion. Differences of its forces gave the harmonic vibrations. Hirshfeld's charges and spins rest on spherical, spin-restricted Hartree–Fock atoms in their ground configurations, with fractional fillings.", "search": "A neutral's shapes, conformers and spins were searched with the learned potential OrbMol-v2, and then with DFT. Each ion was relaxed in its likely spins, first in def2-SVP, from the neutral's structure, from forms that the potential proposed and, with up to 8 atoms, from stretched and bent ones. It's the lowest form that any start reached, even if its bonds changed. Other isomers weren't searched for, and may lie lower.", "energies": "Differences of single points on those structures, with all electrons and scalar relativity (X2C), in x2c-TZVPPall with diffuse s, p and d functions (on H, x2c-TZVPall with a diffuse s). Each electronic state is the lowest found in ωB97X-D3(BJ), and the other methods start from it. Open shells are unrestricted, and so is a singlet where that was found to lower it. The main method is ωB97M-V, whose VV10 term is added after convergence, and B2GP-PLYP is a double hybrid. Each species has the spin that is lowest in ωB97M-V, unless all three other functionals put another lower. PBE0, and r²SCAN more so, tend to spread a hole or an extra electron too widely, which makes such ions too stable. An anion counts only if it holds its electron, in ωB97M-V and at its own structure, since the energy of one that doesn't depends on the basis.", "shared_terms": "Every method's value includes the same spin–orbit shift, from two-component X2C with Boettger's screening, in a split-valence basis, with 30% exact and 70% non-collinear Slater exchange, whose spin part is scaled where a transition metal's spin would otherwise change. In tests that scaling itself lowered a state by up to 0.14 eV (2% of an ionisation energy), and which states had it isn't recorded. The shift can also miss much of a degenerate level's lowering, which matters most in small radicals of heavy metals. Adiabatic values and thresholds are for 0 K, with the same unscaled zero-point energies. Vertical ones have none. An affinity is positive where the anion lies below the neutral.", "neutrals_whose_search_was_refined_in_PBE0-D3(BJ)_in_dft": ["PtHMe(cod)", "PtMe(cod)", "CH3", "cod"]}, "checks_against_measurements": ["On 24 measured vertical ionisation energies of transition metals' compounds (d⁰ and d¹⁰ halides and oxides, metallocenes and two carbonyls), ωB97M-V is off by a mean of 0.22 eV (2.3%), which passes the limit of 5% that was set beforehand, as do its trends. It had no case like this one, so this counts as unchecked.", "On 23 measured adiabatic ionisation energies of transition metals' compounds (small oxides, carbonyls, Cp compounds and three monofluorides), ωB97M-V is off by a mean of 0.22 eV (2.9%), which passes the limit of 5% that was set beforehand, as do its trends. It had no case like this one, so this counts as unchecked.", "On 36 measured adiabatic electron affinities of transition metals' compounds (mostly oxides and carbonyls, with only two halides), ωB97M-V is off by a mean of 0.20 eV (9.8%), which passes the limit of 12% that was set beforehand, as do its trends. It had no case like this one, so this counts as unchecked.", "On 14 measured vertical detachment energies (two thirds of them of metal halides' closed-shell anions), ωB97M-V is off by a mean of 0.13 eV (2.7%), but that is too few to judge. It gave no value for 1 more. Its mean signed error is -2.0%, and its largest is 0.22 eV. Its differences between related molecules are 17% off, and 5 of the 5 that are clearly not zero have the right sign. The other methods' mean errors are PBE0-D3(BJ) 11.1% on 14, r²SCAN-D4 15.0% on 14, B2GP-PLYP-D3(BJ) 5.4% on 14, CCSD(T) 1.2% on 14.", "On 16 measured thresholds of dissociative ionisation (of halomethanes, three hydrides and three carbonyls), ωB97M-V is off by a mean of 0.25 eV (2.1%), which passes the limit of 3% that was set beforehand, as do its trends. It had no case like this one, so this counts as unchecked.", "Vertical affinities and the other thresholds have no check of their own."], "check_of_the_search": "120 of these molecules, of up to 25 atoms, were drawn at random and calculated again from other starts, with twice the search. Of 63 main-group ones, 59 kept their ionisation energies and adiabatic affinity within 0.05 eV (about 0.5% of an ionisation energy), and in 1 a value changed by over 0.2 eV or only one search found the ion. Of 57 with a transition metal, 54 kept their ionisation energies and adiabatic affinity within 0.05 eV (about 0.5% of an ionisation energy), and in none a value changed by over 0.2 eV or only one search found the ion.", "check_in_a_second_code": "Psi4 1.11 repeated ωB97M-V's single points for 56 small molecules drawn at random, from its own first guess and with no search for the electronic state. Of 99 adiabatic ionisation energies and affinities, 88 agree within 0.02 eV (about 0.2% of an ionisation energy, or 1% of an affinity), and 9 differ by over 0.1 eV. In 8 of those Psi4's total energies are the higher, as they would be if it stopped in a higher state. The median difference is 0.3 meV. ", "ionisation": {"vertical_ionisation_energy": {"eV": {"ωB97M-V": 7.93, "PBE0-D3(BJ)": 7.85, "r²SCAN-D4": 7.79, "B2GP-PLYP-D3(BJ)": 8.16}, "agreement": "They agree on its sign, and span 0.37 eV (5% of ωB97M-V's).", "of_which_eV": {"spin–orbit": -0.08}}, "adiabatic_ionisation_energy": {"eV": {"ωB97M-V": 7.77, "PBE0-D3(BJ)": 7.67, "r²SCAN-D4": 7.63, "B2GP-PLYP-D3(BJ)": 7.83}, "agreement": "They agree on its sign, and span 0.20 eV (3% of ωB97M-V's).", "of_which_eV": {"zero-point": -0.04, "spin–orbit": 0.0}}, "the_ion's_relaxation_from_the_neutral's_structure_in_ωB97M-V_eV": -0.2, "the_orbital_that_is_emptied_in_ωB97M-V": {"percent_on": {"Pt 5d": 45, "C 2p": 27, "Pt 6s": 14, "H 1s": 11}, "rms_radius_Å": 1.6, "without_that_electron_it_is_a": "doublet"}}, "attachment": {"adiabatic_electron_affinity": {"eV": {"ωB97M-V": -0.12, "PBE0-D3(BJ)": -0.06, "r²SCAN-D4": 0.01, "B2GP-PLYP-D3(BJ)": -0.08}, "agreement": "They leave its sign open, as one is within 0.05 eV of zero, and span 0.13 eV (108% of ωB97M-V's).", "of_which_eV": {"zero-point": 0.15, "spin–orbit": 0.02}}, "anion's_vertical_detachment_energy": {"eV": {"ωB97M-V": 0.2, "PBE0-D3(BJ)": 0.22, "r²SCAN-D4": 0.26, "B2GP-PLYP-D3(BJ)": 0.2}, "agreement": "They agree on its sign, and span 0.06 eV (30% of ωB97M-V's).", "of_which_eV": {"spin–orbit": 0.01}}, "the_extra_electron's_orbital_in_the_relaxed_anion_in_ωB97M-V": {"percent_on": {"C 2p": 59, "Pt 5d": 15, "H 1s": 9, "beyond the free atoms' filled and partly filled shells": 14}, "rms_radius_Å": 2.4, "without_that_electron_it_is_a": "singlet"}, "notes": ["At the neutral's structure, PtHMe(cod)⁻ isn't bound in these calculations, so no vertical affinity is given.", "In ωB97M-V the anion lies above the neutral and a free electron, so it's at best metastable.", "With its dipole of 4.1 D in ωB97M-V, the neutral may hold an electron very weakly at its own structure, farther out than these bases reach."]}, "breaking": {"a_threshold_is": "The least energy that an electron has to bring, for two parts at rest in their lowest forms. An ion can appear later than that, since no barrier or rate of breaking is calculated, and attachment happens only at the molecule's resonances, which aren't calculated either. A negative threshold means that the step gives out energy. To break a bond into neutrals or an ion pair, an electron usually has to excite the molecule first, which can take several eV more than the energy given. Only the breaks that are listed were calculated, and another, such as one within a ligand or the loss of H2 or HX, may need less.", "breaks": [{"parts": [{"species": "PtMe(cod)", "name": "(1,5-cyclooctadiene)(methyl)platinum", "spins": {"PtMe(cod)": "doublet", "PtMe(cod)⁺": "singlet", "PtMe(cod)⁻": "singlet"}, "in_ωB97M-V_eV": {"adiabatic ionisation energy": 5.91, "adiabatic electron affinity, to PtMe(cod)⁻ (rearranged)": 1.18}, "notes": ["PtMe(cod)⁻ has 2 stretched or broken Pt–C bonds (3.23, 3.50 Å).", "In the search's def2-SVP, the lowest form with the neutral's bonds is a triplet 1.6 eV higher, which may not be a minimum."]}, {"species": "H", "name": "hydrogen atom", "spins": {"H": "doublet", "H⁺": "singlet", "H⁻": "singlet"}, "in_ωB97M-V_eV": {"adiabatic ionisation energy": 13.45, "adiabatic electron affinity": 0.76}}], "thresholds": [{"bond dissociation energy at 0 K": "PtHMe(cod) → PtMe(cod) + H", "eV": {"ωB97M-V": 3.49, "PBE0-D3(BJ)": 3.39, "r²SCAN-D4": 3.45, "B2GP-PLYP-D3(BJ)": 3.46}, "agreement": "They agree on its sign, and span 0.10 eV (3% of ωB97M-V's).", "of_which_eV": {"zero-point": -0.28, "spin–orbit": -0.01}}, {"dissociative ionisation": "e⁻ + PtHMe(cod) → PtMe(cod)⁺ + H + 2 e⁻", "eV": {"ωB97M-V": 9.4, "PBE0-D3(BJ)": 9.24, "r²SCAN-D4": 9.37, "B2GP-PLYP-D3(BJ)": 9.3}, "agreement": "They agree on its sign, and span 0.16 eV (2% of ωB97M-V's).", "of_which_eV": {"zero-point": -0.21, "spin–orbit": -0.01}, "dissociation_energy_of_PtHMe(cod)⁺_into_these_in_ωB97M-V_eV": 1.63}, {"dissociative ionisation": "e⁻ + PtHMe(cod) → PtMe(cod) + H⁺ + 2 e⁻", "eV": {"ωB97M-V": 16.94, "PBE0-D3(BJ)": 17.03, "r²SCAN-D4": 17.05, "B2GP-PLYP-D3(BJ)": 17.03}, "agreement": "They agree on its sign, and span 0.11 eV (1% of ωB97M-V's).", "of_which_eV": {"zero-point": -0.28, "spin–orbit": -0.01}, "dissociation_energy_of_PtHMe(cod)⁺_into_these_in_ωB97M-V_eV": 9.16}, {"dissociative attachment": "e⁻ + PtHMe(cod) → PtMe(cod)⁻ (rearranged) + H", "eV": {"ωB97M-V": 2.31, "PBE0-D3(BJ)": 2.26, "r²SCAN-D4": 2.35, "B2GP-PLYP-D3(BJ)": 2.13}, "agreement": "They agree on its sign, and span 0.22 eV (10% of ωB97M-V's).", "of_which_eV": {"zero-point": -0.37, "spin–orbit": 0.06}, "dissociation_energy_of_PtHMe(cod)⁻_into_these_in_ωB97M-V_eV": 2.19}, {"dissociative attachment": "e⁻ + PtHMe(cod) → PtMe(cod) + H⁻", "eV": {"ωB97M-V": 2.72, "PBE0-D3(BJ)": 2.81, "r²SCAN-D4": 2.77, "B2GP-PLYP-D3(BJ)": 2.95}, "agreement": "They agree on its sign, and span 0.23 eV (8% of ωB97M-V's).", "of_which_eV": {"zero-point": -0.28, "spin–orbit": -0.01}, "dissociation_energy_of_PtHMe(cod)⁻_into_these_in_ωB97M-V_eV": 2.6}, {"ion pair": "e⁻ + PtHMe(cod) → PtMe(cod)⁺ + H⁻ + e⁻", "eV": {"ωB97M-V": 8.64, "PBE0-D3(BJ)": 8.66, "r²SCAN-D4": 8.69, "B2GP-PLYP-D3(BJ)": 8.79}, "agreement": "They agree on its sign, and span 0.15 eV (2% of ωB97M-V's).", "of_which_eV": {"zero-point": -0.21, "spin–orbit": -0.01}}]}, {"parts": [{"species": "PtH(cod)", "name": "(1,5-cyclooctadiene)hydridoplatinum", "spins": {"PtH(cod)": "doublet", "PtH(cod)⁺": "singlet", "PtH(cod)⁻": "singlet"}, "in_ωB97M-V_eV": {"adiabatic ionisation energy": 6.09, "adiabatic electron affinity, to PtH(cod)⁻ (rearranged)": 1.09}, "notes": ["PtH(cod)⁻ has 2 stretched or broken Pt–C bonds (3.22, 3.49 Å).", "In the search's def2-SVP, the lowest form with the neutral's bonds is a triplet 1.4 eV higher, which may not be a minimum."]}, {"species": "CH3", "name": "methyl radical", "spins": {"CH3": "doublet", "CH3⁺": "singlet", "CH3⁻": "singlet"}, "in_ωB97M-V_eV": {"adiabatic ionisation energy": 9.74, "adiabatic electron affinity": 0.05}}], "thresholds": [{"bond dissociation energy at 0 K": "PtHMe(cod) → PtH(cod) + CH3", "eV": {"ωB97M-V": 3.08, "PBE0-D3(BJ)": 3.03, "r²SCAN-D4": 2.9, "B2GP-PLYP-D3(BJ)": 3.11}, "agreement": "They agree on its sign, and span 0.21 eV (7% of ωB97M-V's).", "of_which_eV": {"zero-point": -0.23, "spin–orbit": 0.01}}, {"dissociative ionisation": "e⁻ + PtHMe(cod) → PtH(cod)⁺ + CH3 + 2 e⁻", "eV": {"ωB97M-V": 9.17, "PBE0-D3(BJ)": 9.09, "r²SCAN-D4": 9.06, "B2GP-PLYP-D3(BJ)": 9.15}, "agreement": "They agree on its sign, and span 0.11 eV (1% of ωB97M-V's).", "of_which_eV": {"zero-point": -0.16, "spin–orbit": 0.02}, "dissociation_energy_of_PtHMe(cod)⁺_into_these_in_ωB97M-V_eV": 1.4}, {"dissociative ionisation": "e⁻ + PtHMe(cod) → PtH(cod) + CH3⁺ + 2 e⁻", "eV": {"ωB97M-V": 12.82, "PBE0-D3(BJ)": 13.03, "r²SCAN-D4": 13.06, "B2GP-PLYP-D3(BJ)": 12.88}, "agreement": "They agree on its sign, and span 0.24 eV (2% of ωB97M-V's).", "of_which_eV": {"zero-point": -0.19, "spin–orbit": 0.01}, "dissociation_energy_of_PtHMe(cod)⁺_into_these_in_ωB97M-V_eV": 5.04}, {"dissociative attachment": "e⁻ + PtHMe(cod) → PtH(cod)⁻ (rearranged) + CH3", "eV": {"ωB97M-V": 1.99, "PBE0-D3(BJ)": 1.98, "r²SCAN-D4": 1.89, "B2GP-PLYP-D3(BJ)": 1.87}, "agreement": "They agree on its sign, and span 0.12 eV (6% of ωB97M-V's).", "of_which_eV": {"zero-point": -0.32, "spin–orbit": 0.08}, "dissociation_energy_of_PtHMe(cod)⁻_into_these_in_ωB97M-V_eV": 1.87}, {"dissociative attachment": "e⁻ + PtHMe(cod) → PtH(cod) + CH3⁻", "eV": {"ωB97M-V": 3.03, "PBE0-D3(BJ)": 3.11, "r²SCAN-D4": 3.03, "B2GP-PLYP-D3(BJ)": 3.15}, "agreement": "They agree on its sign, and span 0.12 eV (4% of ωB97M-V's).", "of_which_eV": {"zero-point": -0.26, "spin–orbit": 0.01}, "dissociation_energy_of_PtHMe(cod)⁻_into_these_in_ωB97M-V_eV": 2.91}, {"ion pair": "e⁻ + PtHMe(cod) → PtH(cod)⁺ + CH3⁻ + e⁻", "eV": {"ωB97M-V": 9.12, "PBE0-D3(BJ)": 9.16, "r²SCAN-D4": 9.19, "B2GP-PLYP-D3(BJ)": 9.2}, "agreement": "They agree on its sign, and span 0.08 eV (1% of ωB97M-V's).", "of_which_eV": {"zero-point": -0.19, "spin–orbit": 0.02}}]}, {"parts": [{"species": "PtHMe", "name": "hydrido(methyl)platinum", "spins": {"PtHMe": "singlet", "PtHMe⁺": "doublet", "PtHMe⁻": "doublet"}, "in_ωB97M-V_eV": {"adiabatic ionisation energy": 8.63, "adiabatic electron affinity": 0.93}}, {"species": "cod", "name": "1,5-cyclooctadiene", "spins": {"cod": "singlet", "cod⁺": "doublet"}, "in_ωB97M-V_eV": {"adiabatic ionisation energy": 8.54}, "notes": ["No form of cod⁻ was found that holds its electron and lies less than 1 eV above cod, in ωB97X-D3(BJ) and without zero-point energy."]}], "thresholds": [{"bond dissociation energy at 0 K": "PtHMe(cod) → PtHMe + cod", "eV": {"ωB97M-V": 2.59, "PBE0-D3(BJ)": 2.67, "r²SCAN-D4": 2.75, "B2GP-PLYP-D3(BJ)": 2.78}, "agreement": "They agree on its sign, and span 0.19 eV (7% of ωB97M-V's).", "of_which_eV": {"zero-point": -0.12, "spin–orbit": 0.12}}, {"dissociative ionisation": "e⁻ + PtHMe(cod) → PtHMe⁺ + cod + 2 e⁻", "eV": {"ωB97M-V": 11.22, "PBE0-D3(BJ)": 11.33, "r²SCAN-D4": 11.45, "B2GP-PLYP-D3(BJ)": 11.54}, "agreement": "They agree on its sign, and span 0.32 eV (3% of ωB97M-V's).", "of_which_eV": {"zero-point": -0.12, "spin–orbit": -0.08}, "dissociation_energy_of_PtHMe(cod)⁺_into_these_in_ωB97M-V_eV": 3.45}, {"dissociative ionisation": "e⁻ + PtHMe(cod) → PtHMe + cod⁺ + 2 e⁻", "eV": {"ωB97M-V": 11.13, "PBE0-D3(BJ)": 11.01, "r²SCAN-D4": 10.99, "B2GP-PLYP-D3(BJ)": 11.3}, "agreement": "They agree on its sign, and span 0.31 eV (3% of ωB97M-V's).", "of_which_eV": {"zero-point": -0.18, "spin–orbit": 0.12}, "dissociation_energy_of_PtHMe(cod)⁺_into_these_in_ωB97M-V_eV": 3.36}, {"dissociative attachment": "e⁻ + PtHMe(cod) → PtHMe⁻ + cod", "eV": {"ωB97M-V": 1.66, "PBE0-D3(BJ)": 1.78, "r²SCAN-D4": 1.84, "B2GP-PLYP-D3(BJ)": 1.97}, "agreement": "They agree on its sign, and span 0.31 eV (19% of ωB97M-V's).", "of_which_eV": {"zero-point": -0.21, "spin–orbit": 0.08}, "dissociation_energy_of_PtHMe(cod)⁻_into_these_in_ωB97M-V_eV": 1.54}, {"ion pair": "e⁻ + PtHMe(cod) → PtHMe⁻ + cod⁺ + e⁻", "eV": {"ωB97M-V": 10.2, "PBE0-D3(BJ)": 10.12, "r²SCAN-D4": 10.08, "B2GP-PLYP-D3(BJ)": 10.49}, "agreement": "They agree on its sign, and span 0.41 eV (4% of ωB97M-V's).", "of_which_eV": {"zero-point": -0.27, "spin–orbit": 0.08}}]}], "notes": ["In ωB97M-V the lowest dissociative ionisation here is e⁻ + PtHMe(cod) → PtH(cod)⁺ + CH3 + 2 e⁻, at 9.17 eV. It's the lowest in the other methods too.", "In ωB97M-V the lowest dissociative attachment here is e⁻ + PtHMe(cod) → PtHMe⁻ + cod, at 1.66 eV. Another is lower in B2GP-PLYP-D3(BJ)."]}, "structures": [{"species": "PtHMe(cod)", "spin": "singlet", "in_ωB97X-D3(BJ)": {"parts": [{"part": "Pt", "count": 1, "Hirshfeld_charge_e": 0.27}, {"part": "H", "count": 1, "distances_Å": {"Pt–H": 1.589}, "Hirshfeld_charge_e": -0.11}, {"part": "Me", "count": 1, "distances_Å": {"Pt–C": 2.057}, "Hirshfeld_charge_e": -0.22}, {"part": "cod", "count": 1, "distances_Å": {"Pt–C": [2.206, 2.231, 2.237, 2.261]}, "Hirshfeld_charge_e": 0.05}], "angles_degrees": {"C–Pt–H": [85], "C–Pt–cod": [138], "H–Pt–cod": [138]}, "zero_point_energy_eV": 6.253, "atoms_Å": "Pt 0.000 0.000 0.000; H 0.783 1.286 0.510; C -1.308 1.360 -0.821; H -1.833 1.911 -0.021; H -0.781 2.112 -1.429; H -2.071 0.879 -1.459; C -1.345 -2.428 1.208; C 0.115 -2.634 1.657; C 1.011 -1.437 1.374; C 1.783 -1.278 0.232; C 1.813 -2.206 -0.964; C 0.437 -2.775 -1.365; C -0.700 -1.778 -1.208; C -1.498 -1.659 -0.087; H -1.860 -3.403 1.129; H -1.880 -1.861 1.985; H 0.122 -2.829 2.741; H 0.543 -3.533 1.192; H 1.275 -0.822 2.240; H 2.619 -0.572 0.286; H 2.218 -1.628 -1.810; H 2.526 -3.031 -0.786; H 0.210 -3.685 -0.791; H 0.481 -3.090 -2.419; H -1.060 -1.306 -2.128; H -2.449 -1.128 -0.201"}}, {"species": "PtHMe(cod)⁺", "spin": "doublet", "⟨S²⟩_in_ωB97M-V": 0.76, "starts_relaxed": {"by the learned potential": 28, "by DFT": 3}, "in_ωB97X-D3(BJ)": {"parts": [{"part": "Pt", "count": 1, "Hirshfeld_charge_e": 0.43, "Hirshfeld_spin": 0.44}, {"part": "H", "count": 1, "distances_Å": {"Pt–H": 1.562}, "Hirshfeld_charge_e": -0.01, "Hirshfeld_spin": -0.01}, {"part": "Me", "count": 1, "distances_Å": {"Pt–C": 2.078}, "Hirshfeld_charge_e": 0.09, "Hirshfeld_spin": 0.38}, {"part": "cod", "count": 1, "distances_Å": {"Pt–C": [2.187, 2.197, 2.325, 2.364]}, "Hirshfeld_charge_e": 0.49, "Hirshfeld_spin": 0.19}], "angles_degrees": {"C–Pt–H": [70], "C–Pt–cod": [158], "H–Pt–cod": [132]}, "zero_point_energy_eV": 6.218, "atoms_Å": "Pt 0.000 0.000 0.000; H -0.918 0.077 1.261; C 1.117 0.613 1.642; H 1.508 1.538 1.178; H 1.833 -0.226 1.682; H 0.672 0.812 2.620; C -0.286 0.599 -3.099; C -1.613 0.896 -2.375; C -1.868 0.073 -1.135; C -1.522 -1.278 -0.938; C -0.902 -2.183 -1.992; C 0.640 -2.204 -1.990; C 1.301 -0.871 -1.719; C 0.883 0.359 -2.163; H -0.041 1.459 -3.739; H -0.390 -0.260 -3.776; H -1.642 1.955 -2.075; H -2.463 0.758 -3.066; H -2.621 0.488 -0.456; H -2.023 -1.784 -0.105; H -1.293 -1.895 -2.978; H -1.259 -3.207 -1.814; H 0.989 -2.907 -1.219; H 1.011 -2.602 -2.950; H 2.290 -0.921 -1.242; H 1.552 1.210 -1.982"}}, {"species": "PtHMe(cod)⁻", "spin": "doublet", "⟨S²⟩_in_ωB97M-V": 0.76, "starts_relaxed": {"by the learned potential": 24, "by DFT": 2}, "in_ωB97X-D3(BJ)": {"parts": [{"part": "Pt", "count": 1, "Hirshfeld_charge_e": 0.23, "Hirshfeld_spin": 0.31}, {"part": "H", "count": 1, "distances_Å": {"Pt–H": 1.619}, "Hirshfeld_charge_e": -0.16, "Hirshfeld_spin": 0.03}, {"part": "Me", "count": 1, "distances_Å": {"Pt–C": 2.101}, "Hirshfeld_charge_e": -0.36, "Hirshfeld_spin": 0.06}, {"part": "cod", "count": 1, "distances_Å": {"Pt–C": [2.152, 2.167, 2.177, 2.197]}, "Hirshfeld_charge_e": -0.72, "Hirshfeld_spin": 0.6}], "angles_degrees": {"C–Pt–H": [86], "C–Pt–cod": [137], "H–Pt–cod": [137]}, "zero_point_energy_eV": 6.1, "atoms_Å": "Pt 0.000 0.000 0.000; H 0.622 1.278 0.776; C -1.189 1.385 -1.041; H -1.822 1.971 -0.348; H -0.589 2.117 -1.614; H -1.868 0.883 -1.759; C -1.263 -2.532 1.170; C 0.216 -2.642 1.594; C 1.030 -1.381 1.290; C 1.798 -1.224 0.092; C 1.802 -2.234 -1.044; C 0.394 -2.718 -1.442; C -0.687 -1.661 -1.211; C -1.485 -1.619 -0.024; H -1.678 -3.551 0.985; H -1.840 -2.115 2.011; H 0.260 -2.845 2.679; H 0.689 -3.519 1.118; H 1.411 -0.861 2.175; H 2.702 -0.606 0.155; H 2.263 -1.741 -1.916; H 2.452 -3.108 -0.804; H 0.139 -3.646 -0.901; H 0.401 -2.999 -2.510; H -1.159 -1.277 -2.123; H -2.501 -1.214 -0.113"}}], "run_times": ["ωB97X-D3(BJ) relaxations of a neutral species, with its vibrations, and its single points in four functionals and with spin–orbit coupling, and its ions at that structure, its Hartree–Fock orbitals and its dipole in small fields, in PySCF, 3 runs (22 to 26 atoms): 939 to 1,612 s each on 16 vCPUs (AMD EPYC).", "search over the ions' shapes, conformers and spins, with the learned potential OrbMol-v2, 6 runs (4 to 26 atoms): 20 to 204 s each on 4 vCPUs (AMD EPYC).", "ωB97X-D3(BJ) relaxations of a cation, with its vibrations, and its single points in four functionals and with spin–orbit coupling, in PySCF, 3 runs (22 to 26 atoms): 642 to 1,580 s each on 16 vCPUs (AMD EPYC).", "ωB97X-D3(BJ) relaxations of an anion, with its vibrations, and its single points in four functionals and with spin–orbit coupling, in PySCF, 3 runs (22 to 26 atoms): 1,079 to 1,989 s each on 16 vCPUs (AMD EPYC, Intel Xeon).", "ωB97X-D3(BJ) relaxations of a neutral species, with its vibrations, and its single points in four functionals and with spin–orbit coupling, and its ions at that structure, its Hartree–Fock orbitals and its dipole in small fields, in PySCF, 3 runs (1 to 6 atoms): 6 to 340 s each on 4 vCPUs (AMD EPYC).", "ωB97X-D3(BJ) relaxations of a cation, with its vibrations, and its single points in four functionals and with spin–orbit coupling, in PySCF, 3 runs (1 to 6 atoms): 4 to 208 s each on 4 vCPUs (AMD EPYC).", "ωB97X-D3(BJ) relaxations of an anion, with its vibrations, and its single points in four functionals and with spin–orbit coupling, in PySCF, 3 runs (1 to 6 atoms): 4 to 409 s each on 4 vCPUs (AMD EPYC).", "search over shapes, conformers and spins, with the learned potential OrbMol-v2, 2 runs (6 to 22 atoms): 15 to 105 s each on 4 vCPUs (AMD EPYC).", "ωB97X-D3(BJ) relaxations of a neutral species, with its vibrations, and its single points in four functionals and with spin–orbit coupling, and its ions at that structure, its Hartree–Fock orbitals and its dipole in small fields, in PySCF (20 atoms): 596 s on 8 vCPUs (AMD EPYC).", "ωB97X-D3(BJ) relaxations of a cation, with its vibrations, and its single points in four functionals and with spin–orbit coupling, in PySCF (20 atoms): 1,053 s on 8 vCPUs (AMD EPYC).", "ωB97X-D3(BJ) relaxations of an anion, in PySCF (20 atoms): 167 s on 8 vCPUs (AMD EPYC)."]}